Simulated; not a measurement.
{"formula": "NbWMo14", "space_group": "P4/mmm", "property": "optical response and colour of a metal", "method": {"name": "r²SCAN", "program": "dft", "known_error": "In our tests on 21 metals, its reflectance near 633 nm missed the measured one by 4 percentage points in the median, but by 19 to 28 in copper, TiN and AuAl₂, and in an earlier test by 38 in VN."}, "notes": ["The spectrum is that of independent particles, without local fields or spin–orbit coupling. The free electrons' damping isn't calculated, but taken as 0.1 eV. The transitions between bands are smeared by 0.1 eV, and their lifetimes, which would smooth peaks and dips, are left out.", "A reflectance is a flat surface's at normal incidence, and the colour is that of its mirror reflection in daylight. They and ε are means over polarisations. The film is free-standing and has that mean ε, and the sunlight is AM1.5G. The sphere is far smaller than the wavelength, and a value for a range is a mean over photon energy.", "The lowest plasmon is taken as the first energy at which ε₁ rises through zero with an ε₂ under 2, or under 5 if that zero is sharp. The strongest peak of energy loss can lie far higher. Over 8 eV ε₁ often grazes zero, so the plasmon can be many eV wide, and another zero could have counted. Its energy hasn't been tested against measurement."], "structure": {"cell": {"a": 6.32, "c": 6.32}, "sites": [["Nb", "1a", 0, 0, 0], ["W", "1c", 0.5, 0.5, 0], ["Mo", "1b", 0, 0, 0.5], ["Mo", "1d", 0.5, 0.5, 0.5], ["Mo", "2e", 0, 0.5, 0.5], ["Mo", "2f", 0, 0.5, 0], ["Mo", "8r", 0.251, 0.251, 0.2514]], "relaxed_in": "r²SCAN", "starting_structure": "a calculated one from the Alexandria database"}, "values": {"unscreened_plasma_energy_of_free_electrons_eV": 7.13, "polarisation_of_plasmon_and_onset": "none, as they are those of the mean ε", "lowest_plasmon_eV": 11.12, "interband_onset_eV": null, "reflectance_percent": {"450 nm": 60, "550 nm": 59, "633 nm": 61, "650 nm": 61}, "permittivity_at_633_nm": {"ε1": 0.1, "ε2": 31}, "interband_ε2": {"0.5 eV": 32, "0.75 eV": 23, "1 eV": 23, "1.25 eV": 22, "1.5 eV": 27, "2 eV": 30, "3 eV": 24, "5 eV": 21}, "colour_CIELAB": {"L*": 82, "a*": 0, "b*": 0, "C*": 0}, "sunlight_absorbed_by_an_opaque_piece_percent": 34, "daylight_through_a_10_nm_film_percent": 14, "width_of_hyperbolic_range_eV": 0.0, "absorption_of_a_small_sphere_in_water_um2_per_um3": {"400 to 700 nm": 9.2, "700 to 1350 nm": 4.3}, "mean_interband_ε2_from_800_to_2500_nm": 24}, "ground_state": {"method": "r²SCAN", "program": "dft", "energy_above_hull_meV_per_atom": 1, "magnetic_order": "none"}, "notes_on_the_results": {"notes": ["The mean ε₁ first rises through zero at 1.49 eV, but with an ε₂ of 28 that is too damped to count as a plasmon. The lowest zero that is sharp, or has little loss, is the plasmon at 11.12 eV.", "Up to 8 eV, the mean ε₂ of the transitions between bands has local peaks of 33 at 1.8 eV and 28 at 4.5 eV. It is already over 1 at 0.3 eV, the lowest energy that is looked at, so no onset is given. A clear window, in which it stays under 1 just above the plasmon, is looked for only where the plasmon lies under 5 eV.", "The absorption of a small sphere of it in water has no strong, clear peak between 0.5 and 5 eV, but rises to 20 μm² per μm³ by 5 eV. The sphere's plasmon needs ε₁ near −3.5 and a small ε₂."]}, "run_times": {"this_property": ["r²SCAN single point with independent-particle optics (16 atoms, 250 k-points, 270 bands, k·p interpolation between the k-points): 5.0 min on 4 vCPUs (AMD EPYC)."]}}